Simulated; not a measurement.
{"what": "The passage of one Mg atom through monolayer 1H-MoSe₂ with two Se vacancies, one in each face and as close as they can be.", "series": ["Metals through monolayer 1H-MoSe₂ with two Se vacancies, one in each face and as close as they can be (the metal changes)", "Mg through openings in monolayer 1H-MoSe₂ (the opening changes)", "Mg through sheets with two chalcogen vacancies, one in each face and as close as they can be (the sheet changes)"], "method": "Plane-wave PAW DFT in our DFT code, with a smooth cutoff about 450 eV, Gaussian smearing of 0.01 eV, a dipole correction and a search for lower electronic states at each minimum and top. Structures, and every value that names no other method, are from r²SCAN+rVV10 on Γ alone, at its own lattice constant. The values of HSE06+rVV10, rev-vdW-DF2, RPBE are single points at those structures, and not their own minima or saddles. HSE06's rVV10 has our DFT code's own fitted damping. RPBE has no dispersion. Each value under energies includes the change that r²SCAN+rVV10 gave on a Γ-centred 3×3 k-mesh. The periodic cell is neutral, with one guest, and the sheet free-standing, with no substrate, metal film or field. Energies are static, with no zero-point or thermal terms, and with collinear spin and no spin–orbit coupling.", "search": "The learned potential PET-MAD-S 1.6 proposed the structures: it dropped the atom on up to ten spots of each face (or of one, where they're alike) and put it at 16 random places in the sheet, all within 2.5 Å of the defect's middle, and relaxed 14 ways through, of which 2 had their minima relaxed in DFT. The minima and tops given here were then relaxed in r²SCAN+rVV10, with every atom free and the cell fixed, the tops by a climbing elastic band. The atom was also dropped into the widest channel in r²SCAN+rVV10 itself. The path is the lowest over all those hops, which may be joined through copies by symmetry. Hops that looked far lower than the highest weren't climbed. No path was tried on which the atom stays behind in place of one of the sheet's, so a lower route may exist.", "lab_check": "The barriers are unchecked, as we found no measured one for a metal's passage through a known opening. Against related measurements, mostly on supported sheets or bulk crystals, r²SCAN+rVV10 missed two of our marks. Taking a top under the free atom's energy plus 0.3 eV as passable, it gave 4 of 5 reported outcomes (3 of them inferred with DFT's help), but not the only one that was blocked, Au at bilayer silica. For K on graphene it gave a binding 46% (0.46 eV) stronger, and a height just over 7% lower, than those on graphite, against marks of 25% and 7%. It met our marks on 6 bond lengths in graphene's holes (1.2% off on average; 4 are EXAFS fits of N-doped carbon powders) and on adatoms' sites and magnetism (5 of 6 right, but not Co's site).", "known_errors": "The search can miss a lower path or minimum. A second one, with other random starts and twice the effort, moved 5 of 58 random cases' barriers by over 0.1 eV: one down by 0.4 eV (53%), and four up by 8 to 14%. Another learned potential led DFT to a barrier over 0.1 eV lower in 2 of 27 (by 4 to 5%), and to such a deeper minimum in 1 of 28 (by 7% of its binding). Cells about twice as large moved 10 barriers by 0.05 eV on average (1.5% of their mean, but 45% of the smallest), and their binding energies by up to 7%, though the cases that depend most on the k-mesh weren't among them. In 4 cases VASP, on the same structures, differed by up to 0.02 eV in the barrier (at most 8%) and up to 0.13 eV in the binding energy (29% of that one).", "definitions": "A minimum counts if the guest has pulled none of the sheet's atoms from its place and lies within 3.3 Å of the defect's axis, or else only where no other was found. A landing is the lowest such one that an atom dropped from that side relaxed into, which can lie within the sheet, or at which the proposed paths stopped at over 2.2 Å from the middle on that side, if the way from there has the same top. A barrier is the path's top over that landing, so it leaves out the energy to get away again afterwards. The binding energy is the free atom's and the empty sheet's, less that of the deepest minimum that counts, which needn't lie on the path. A height is over the sheet's middle plane, as that lies about the atom. The solid metal is hcp Mg.", "empty_sheet": {"cell": "Mo27Se52", "unstrained_lattice_constant_A": 3.304, "faces_are_alike": true, "widest_straight_channel_radius_to_the_nuclei_A": 1.78, "cell_moment_muB": {"r²SCAN+rVV10": 0.0, "HSE06+rVV10": 0.0, "rev-vdW-DF2": 0.0, "RPBE": 0.0}, "highest_filled_and_lowest_empty_level_from_the_upper_vacuum_eV": {"r²SCAN+rVV10": [-5.6, -4.43], "HSE06+rVV10": [-5.84, -4.25]}, "about": "This is the lowest form that was found from starts near the plain cut. One whose atoms have hopped to other sites could be lower.", "largest_move_as_the_opening_relaxed_A": 0.28}, "free_atom_moment_muB": {"r²SCAN+rVV10": 0.0, "HSE06+rVV10": 0.0, "rev-vdW-DF2": 0.0, "RPBE": 0.0}, "energies": {"barrier_from_above_eV": {"r²SCAN+rVV10": 2.22, "HSE06+rVV10": 1.78, "rev-vdW-DF2": 2.22, "RPBE": 2.36}, "binding_energy_eV": {"r²SCAN+rVV10": 1.46, "HSE06+rVV10": 1.64, "rev-vdW-DF2": 1.05, "RPBE": 0.7}, "top_over_the_free_atom_eV": {"r²SCAN+rVV10": 0.76, "HSE06+rVV10": 0.14, "rev-vdW-DF2": 1.17, "RPBE": 1.66}, "deepest_minimum_over_the_solid_metal_eV": {"r²SCAN+rVV10": 0.35}, "top_over_the_solid_metal_eV": {"r²SCAN+rVV10": 2.58}, "deepest_minimum_over_an_adatom_on_the_perfect_sheet_eV": {"r²SCAN+rVV10": -1.03, "HSE06+rVV10": -1.25, "rev-vdW-DF2": -0.71, "RPBE": -0.68}, "top_over_an_adatom_on_the_perfect_sheet_eV": {"r²SCAN+rVV10": 1.19, "HSE06+rVV10": 0.53, "rev-vdW-DF2": 1.52, "RPBE": 1.67}}, "agreement": {"barrier_from_above": "The 4 functionals span 0.58 eV (26% of r²SCAN+rVV10's value), and agree on the sign.", "binding_energy": "The 4 functionals span 0.94 eV (64% of r²SCAN+rVV10's value), and agree on the sign.", "top_over_the_free_atom": "The 4 functionals span 1.52 eV (200% of r²SCAN+rVV10's value), and agree on the sign."}, "rates": {"about": "log₁₀ of the passages a second of an atom at the upper landing, by Arrhenius's law with an assumed, and not calculated, attempt frequency of 10¹³ per second. It leaves out getting away on the far side, and the atom's leaving by easier ways.", "at_100_C": {"r²SCAN+rVV10": -17.0, "HSE06+rVV10": -11.0, "rev-vdW-DF2": -17.0, "RPBE": -18.9, "spread_in_decades": 7.8}, "at_400_C": {"r²SCAN+rVV10": -3.6, "HSE06+rVV10": -0.3, "rev-vdW-DF2": -3.6, "RPBE": -4.7, "spread_in_decades": 4.3}}, "landing_from_above": {"height_A": 2.16, "nearest_neighbours_A": {"Mo": [2.73, 2.81, 2.85]}, "guest_hirshfeld_moment_muB": 0.0, "guest_bader_charge_e": 1.53, "largest_move_of_a_sheet_atom_A": 0.23, "cell_moment_muB": {"r²SCAN+rVV10": 0.0, "HSE06+rVV10": 0.0, "rev-vdW-DF2": 0.0, "RPBE": 0.0}, "highest_filled_and_lowest_empty_level_from_the_upper_vacuum_eV": {"r²SCAN+rVV10": [-4.75, -4.07], "HSE06+rVV10": [-5.05, -3.91]}}, "top_of_the_path": {"height_A": 0.0, "nearest_neighbours_A": {"Mo": [2.54, 2.58, 2.72, 3.04], "Se": [2.77, 2.77]}, "guest_hirshfeld_moment_muB": 0.03, "guest_bader_charge_e": 1.47, "sheet_bonds_opened": ["Mo–Mo from 2.82 to 5.07 Å", "Mo–Mo from 2.82 to 4.77 Å"], "sheet_bonds_made": ["Mo–Mo from 3.49 to 2.46 Å", "Mo–Mo from 3.49 to 2.53 Å", "Mo–Se from 4.40 to 2.64 Å", "Mo–Se from 4.40 to 2.64 Å"], "largest_move_of_a_sheet_atom_A": 1.88, "cell_moment_muB": {"r²SCAN+rVV10": 0.0, "HSE06+rVV10": 0.0, "rev-vdW-DF2": 0.0, "RPBE": 0.0}, "highest_filled_and_lowest_empty_level_from_the_upper_vacuum_eV": {"r²SCAN+rVV10": [-5.26, -4.61], "HSE06+rVV10": [-5.58, -4.55]}, "energy_of_bending_the_sheet_alone_eV": 3.57}, "path": {"about": "From above to below, in r²SCAN+rVV10, without the finer mesh. Energies count from the landing from above, and the images' include the smearing's entropy.", "steps": [{"minimum_eV": 0.0, "height_A": 2.16, "nearest_neighbours_A": {"Mo": [2.73, 2.81, 2.85]}}, {"hop": "climbed", "top_eV": 2.2, "images_height_A": [2.16, 1.89, 1.66, 1.04, 0.0, -0.97, -1.64, -1.88, -2.16], "images_eV": [0.0, 0.82, 1.86, 1.93, 2.22, 1.96, 1.78, 0.9, 0.0], "images_cell_moment_muB": [0, 0, 0, 0, 0, 0, 0, 0, 0]}, {"minimum_eV": 0.0, "height_A": -2.16, "nearest_neighbours_A": {"Mo": [2.73, 2.81, 2.85]}}], "crosses_this_far_from_the_axis_A": 1.1, "higher_paths_tops_eV": [3.54]}, "structures": {"about": "Cartesian positions in Å, from r²SCAN+rVV10, of the guest and of 24 of the sheet's atoms about its way.", "cell": [[14.866, 8.583, 0.0], [-14.866, 8.583, 0.0], [0.0, 0.0, 17.0]], "empty": ["Mo 3.24 -1.87 0.00", "Mo 1.41 0.81 0.00", "Se 3.15 0.02 1.65", "Se 3.15 0.02 -1.65", "Mo 4.89 0.96 0.00", "Mo -1.41 0.81 0.00", "Mo -3.28 3.76 0.00", "Se -1.59 2.72 1.65", "Se -1.59 2.72 -1.65", "Mo 0.00 3.74 0.00", "Se 1.59 2.72 1.65", "Se 1.59 2.72 -1.65", "Mo 3.28 3.76 0.00", "Se 4.94 2.85 1.66", "Se 4.94 2.85 -1.66", "Mo -3.24 -1.87 0.00", "Se -1.56 -2.74 1.65", "Se -1.56 -2.74 -1.65", "Mo 0.00 -1.63 0.00", "Se 1.56 -2.74 1.65", "Se 1.56 -2.74 -1.65", "Mo -4.89 0.96 0.00", "Se -3.15 0.02 1.65", "Se -3.15 0.02 -1.65"], "landing_from_above": ["Mg 0.22 0.20 2.15", "Mo 3.29 -1.84 -0.01", "Mo 1.59 0.91 -0.09", "Se 3.23 0.04 1.63", "Se 3.28 0.01 -1.69", "Mo 4.95 0.97 -0.02", "Mo -1.54 0.65 0.01", "Mo -3.25 3.73 0.01", "Se -1.54 2.66 1.64", "Se -1.56 2.68 -1.62", "Mo 0.05 3.76 -0.01", "Se 1.65 2.77 1.63", "Se 1.65 2.83 -1.69", "Mo 3.31 3.80 -0.02", "Se 4.96 2.86 1.64", "Se 4.97 2.87 -1.68", "Mo -3.32 -1.92 0.01", "Se -1.66 -2.79 1.69", "Se -1.64 -2.78 -1.66", "Mo -0.20 -1.64 0.02", "Se 1.54 -2.67 1.64", "Se 1.54 -2.68 -1.62", "Mo -4.93 0.94 0.01", "Se -3.26 -0.04 1.69", "Se -3.24 -0.03 -1.67"], "top_of_the_path": ["Mg 0.66 0.82 0.00", "Mo 3.28 -1.81 0.00", "Mo 3.12 1.59 0.00", "Se 3.61 -0.08 1.77", "Se 3.61 -0.08 -1.77", "Mo 5.39 0.64 0.00", "Mo -1.88 0.72 0.00", "Mo -3.31 3.73 0.00", "Se -1.70 2.67 1.65", "Se -1.70 2.67 -1.65", "Mo -0.12 3.76 0.00", "Se 1.61 2.83 1.65", "Se 1.61 2.83 -1.65", "Mo 3.19 4.12 0.00", "Se 4.87 2.78 1.58", "Se 4.87 2.78 -1.58", "Mo -3.41 -1.92 0.00", "Se -1.75 -2.77 1.70", "Se -1.75 -2.77 -1.70", "Mo -0.32 -1.72 0.00", "Se 1.47 -2.60 1.62", "Se 1.47 -2.60 -1.62", "Mo -5.04 0.87 0.00", "Se -3.42 -0.08 1.73", "Se -3.42 -0.08 -1.73"]}, "run_times": ["relaxation with r²SCAN+rVV10 in our DFT code (3 atoms): 7 s on 8 vCPUs (AMD EPYC).", "starting structures, relaxed by the learned potential PET-MAD-S 1.6 (79 atoms): 41 s on 4 vCPUs (AMD EPYC).", "r²SCAN+rVV10 relaxations in our DFT code, with searches for lower electronic states, 20 runs (79 to 80 atoms): 153 to 709 s each on 16 vCPUs (AMD EPYC, Intel Xeon).", "a search for resting places and paths, by the learned potential PET-MAD-S 1.6 (80 atoms): 1,063 s on 8 vCPUs (Intel Xeon).", "r²SCAN+rVV10 climbing elastic band in our DFT code, with a search for lower electronic states at its top, 4 runs (80 atoms): 878 to 1,501 s each on 16 vCPUs (AMD EPYC).", "single points in our DFT code, with searches for lower electronic states, by r²SCAN+rVV10, rev-vdW-DF2, RPBE, 4 runs (1 to 80 atoms): 26 to 2,953 s each on 16 vCPUs (AMD EPYC, Intel Xeon).", "HSE06+rVV10 single point in our DFT code, started from r²SCAN+rVV10's, with searches for lower electronic states, 2 runs (80 atoms): 2,021 to 2,226 s each on 16 vCPUs (AMD EPYC).", "single points in our DFT code, with searches for lower electronic states, by r²SCAN+rVV10 (79 atoms): 1,582 s on 16 vCPUs (Intel Xeon).", "HSE06+rVV10 single point in our DFT code, started from r²SCAN+rVV10's, with searches for lower electronic states (1 atoms): 22 s on one H100.", "HSE06+rVV10 single point in our DFT code, started from r²SCAN+rVV10's, with searches for lower electronic states (79 atoms): 49 s on one H200.", "r²SCAN+rVV10 relaxation of the solid metal in our DFT code (2 atoms): 8 s on 8 vCPUs (AMD EPYC)."]}